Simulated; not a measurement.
{"formula": "Sr3B6O11F2", "space_group": "P2_1", "property": "point defect", "of": {"defect": "Sr vacancy", "site": ["Sr", "2a", 0.4354, 0.6391, 0.4683]}, "method": {"name": "DD-RSH-CAM supercell at one k-point, with the atoms held where r²SCAN left them after a search in PBEsol, and corrected for its size", "program": "VASP 6.6.1, with our DFT code for the band gap and the permittivities, and pydefect 0.10.1 for the correction"}, "notes": ["Only the nearest neighbours are listed, so longer bonds may be left out.", "The remaining notes are on the crystal's structure and ground state.", "The gap in r²SCAN is typically 20 to 30% too narrow, by our tests."], "caution": "Some of these results are doubtful; see the notes after them.", "values": {"host_band_gap_eV": 9.82, "stable_charges": null, "transition_levels": [{"charges": "+2/+1", "above_valence_band_eV": 0.96, "below_conduction_band_eV": 8.86}, {"charges": "+1/0", "above_valence_band_eV": null, "below_conduction_band_eV": null}, {"charges": "0/-1", "above_valence_band_eV": null, "below_conduction_band_eV": null}, {"charges": "-1/-2", "above_valence_band_eV": 3.14, "below_conduction_band_eV": 6.69}]}, "structure": {"cell": {"a": 6.386, "b": 8.251, "c": 9.391, "beta": 101.55}, "sites": [["Sr", "2a", 0.0192, 0, 0.2369], ["Sr", "2a", 0.4354, 0.6391, 0.4683], ["Sr", "2a", 0.4536, 0.1555, 0.9474], ["B", "2a", 0.0094, 0.3154, 0.4439], ["B", "2a", 0.0698, 0.6382, 0.1436], ["B", "2a", 0.1044, 0.8607, 0.9369], ["B", "2a", 0.1078, 0.0988, 0.6272], ["B", "2a", 0.27, 0.3782, 0.2101], ["B", "2a", 0.3289, 0.8543, 0.7334], ["O", "2a", 0.0135, 0.1935, 0.7277], ["O", "2a", 0.0518, 0.4772, 0.4487], ["O", "2a", 0.0779, 0.0367, 0.9571], ["O", "2a", 0.0881, 0.292, 0.1628], ["O", "2a", 0.136, 0.7843, 0.079], ["O", "2a", 0.1622, 0.2111, 0.5148], ["O", "2a", 0.1809, 0.7518, 0.6281], ["O", "2a", 0.2726, 0.5435, 0.2003], ["O", "2a", 0.2959, 0.8265, 0.8785], ["O", "2a", 0.3075, 0.0237, 0.692], ["O", "2a", 0.4518, 0.295, 0.2727], ["F", "2a", 0.3357, 0.4404, 0.9021], ["F", "2a", 0.3722, 0.9209, 0.3884]], "relaxed_in": "r²SCAN", "starting_structure": "a measured one from the Crystallography Open Database"}, "ground_state": {"method": "r²SCAN", "program": "our DFT code", "energy_above_hull_meV_per_atom": 0, "magnetic_order": "none"}, "notes_on_the_results": {"notes": ["Charges from +2 to −2 were calculated, in a supercell of 88 atoms whose images lie 10.2 Å apart. There, at one mean-value k-point, away from Γ, VASP relaxed 51 defect structures with PBEsol, and then, with r²SCAN, the best at each charge that the defect held. A relaxation stops, often at its first step in the second functional, once it is predicted to gain under 4 meV more in the first or 8 meV in the second, and that gain is counted. One that runs out of steps may have up to 50 meV left. The size correction (after Kumagai and Oba) uses a static permittivity of 7.3 to 8.6 by axis. Of three sites it is on the one that is lowest at a charge of −2, by 0.09 and 0.09 eV in PBEsol. Its other charges were started only there, and on another site its levels may differ.", "VASP then ran DD-RSH-CAM on six of the defect's structures and on the perfect cell, with the atoms held. Those are the states that were stable in r²SCAN or might become so, and the hybrid hasn't tested any other charge. The valence-band top is the perfect cell's highest level, moved by r²SCAN's step from its k-point to the true top, and the gap of 9.8 eV is DD-RSH-CAM's by our DFT code. DD-RSH-CAM's share of exact exchange falls from 100% at short range to 38% at long range, which is the inverse of the crystal's electronic permittivity, and is half way between at 0.3 Å.", "The study in r²SCAN has these doubts. The closed shell at a charge of 0 came out unstable beside a stable open one, from whose structure it wasn't started. So a lower form or spin of it may have been missed, and its energy and levels aren't settled. By this method a hole also traps itself in the perfect crystal, by 1.10 eV, so no more than the rest of its depth binds it to the defect. The hybrid ran only on its structures, so a level beside a charge of 0 isn't settled here either.", "As the Fermi level rises through the gap, the defect's charge seems to go from +2 to +1, then 0, then −1, then −2. (+2/+1) lies 0.96 eV above the valence-band top and 8.86 eV below the conduction-band bottom. (+1/0) isn't settled, and came out 2.75 eV above the valence-band top and 7.07 eV below the conduction-band bottom. (0/−1) isn't settled, and came out 2.88 eV above the valence-band top and 6.94 eV below the conduction-band bottom. (−1/−2) lies 3.14 eV above the valence-band top and 6.69 eV below the conduction-band bottom.", "Counting from the valence-band top, the study from r²SCAN's energies, in HSE06's gap of 7.2 eV, has (+2/+1) at 0.22 eV; (+1/−1) unsettled at 0.46 eV; (−1/−2) at 2.30 eV. That puts (+2/+1) 7.02 eV and (−1/−2) 4.94 eV below HSE06's conduction-band bottom. That study's energy at a charge of −1 isn't plain r²SCAN's, whose self-interaction tends to spread a carrier. The trapped hole's energy is taken from its orbital, as calculated in the same structure without that carrier. Not all of that study's levels are settled.", "At a charge of −2, its 2 nearest F (at first 2.44 Å away) move about 0.4 Å outwards, and its 6 nearest O (at first 2.60 to 2.76 Å away) move about 0.05 Å outwards. At a charge of −1, with one unpaired electron and 72% of the atoms' spin on one O, its 2 nearest F (at first 2.44 Å away) move about 0.35 Å outwards, and its 6 nearest O (at first 2.60 to 2.76 Å away) move about 0.05 Å outwards. At a charge of 0, its 2 nearest F (at first 2.44 Å away) move about 0.5 Å outwards, and its 6 nearest O (at first 2.60 to 2.76 Å away) move by up to 0.2 Å outwards and 0.3 Å inwards, and two O have formed a bond of 1.48 Å. At a charge of +1, with one unpaired electron and 85% of the atoms' spin on one O, one O atom nearby moves 3.1 Å, into the empty site, and then has 1 O at 1.36 Å. At a charge of +2, one O atom nearby moves 3.2 Å, into the empty site, and then has 1 O at 1.28 Å.", "At a charge of +2, DD-RSH-CAM leaves a force of 2.9 eV/Å, net of any in the perfect cell, on an atom, so that state might gain up to some tenths of an eV by relaxing. With self-interaction taken out, the study in r²SCAN traps a hole 2.30 eV from the valence-band top, at a charge of −1. Methods can differ by half an eV or more on such a carrier, even on one structure.", "At a charge of +2 at least one starting structure didn't settle, or rearranged the whole cell, and is left out. At a charge of 0 or above, the vacancy's holes can bond the anions around it in many ways. So further starting structures brought those anions together, or moved one towards the empty site. The most promising new structures, if any, were also relaxed in r²SCAN, and count where it finds them clearly lower. A still lower one isn't ruled out.", "In the study in r²SCAN, the last hole at a charge of +2 is bound hardly more deeply, if at all, than one that traps itself in the perfect crystal, which gains 1.10 eV with its self-interaction avoided. So it may belong or pass to the host, and that charge may not be stable. In our tests on nine oxides of Zn, Cd or main-group metals, DD-RSH-CAM's gap was always wider than the measured one, by 0.7 eV on average. So this gap may be too wide, and levels may lie nearer one edge or both than is given."], "on_the_method": {"known_error": "This sort of defect wasn't checked systematically, but donors' levels deeper than 0.1 eV were 0.4 eV from measured ones on average, and anion vacancies' 0.2 eV."}}, "run_times": {"this_property": ["Our DFT code, r²SCAN DFPT permittivity and Born charges with their ground state (44 atoms, 24 k-points, further k-points of its own for the field's response): 38 s on 16 vCPUs (AMD EPYC).", "Our DFT code, RPA@r²SCAN dielectric matrix at one q-point with its ground state (44 atoms, 2 k-points, 2,022 empty bands, 150 eV screening cutoff): 2.1 min on 16 vCPUs (Intel Xeon).", "Our DFT code, DD-RSH-CAM single point (44 atoms, 12 k-points): 2.1 min on 16 vCPUs (Intel Xeon).", "Our DFT code, r²SCAN single point (44 atoms, 24 k-points): 37 s on 4 vCPUs (Intel Xeon 6975P-C).", "Our DFT code, HSE06 single point (44 atoms, 12 k-points): 64 s on 16 vCPUs (AMD EPYC).", "Our DFT code, r²SCAN single point with band energies (44 atoms, 36 k-points, bands at 4 k-points): 10 s on 16 vCPUs (AMD EPYC).", "Our DFT code, r²SCAN DFPT Γ-point phonons, permittivity and Born charges with their ground state (44 atoms, 24 k-points, further k-points of its own for the field's response): 3.6 min on 16 vCPUs (AMD EPYC).", "pydefect, finite-size charge corrections, 44 runs: 1 to 4 s each on 4 vCPUs, summing to 1.7 min.", "Its runs, timed or not, include those on the perfect crystal, and the semilocal search for the defect's structures."]}}